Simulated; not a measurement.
{"title": "Diffusion of Y through NiSi, by Ni vacancies", "series": ["Guests in NiSi, on the Ni site", "Y in silicides, on a metal's site"], "method": "Plane-wave PAW DFT in our DFT code, in a neutral periodic cell of the ideal crystal, of fixed size, at 0 K, with no zero-point energy or spin–orbit coupling. The learned potential PET-MAD-S 1.6 proposed starting structures, and gives none of the values. r²SCAN relaxed them with quicker settings: a 2×2×2 k-mesh, a smearing of 0.2 eV, coarser grids, larger cores for a host's late metals, and plane waves that fade out around 390 eV. r²SCAN's energies are single points at those structures, on a 6×6×6 mesh (interpolated from a coarser one) with that cutoff at 510 eV and a search for lower electronic and magnetic states, and are extrapolated from a smearing of 0.1 eV to none. PBEsol, RPBE and optB86b-vdW gave single points on the coarse mesh, with spin only where r²SCAN has moments and with those structures stretched to each one's own lattice, and take r²SCAN's correction for the mesh.", "search": "The potential found 37 forms and tried 112 paths between them. r²SCAN then made 37 relaxations, screened the saddles that could matter by single points, and made 26 climbing-image elastic bands, from bent starts. No saddle's vibrations were calculated. The search allows one vacancy, within 4.8 Å of the guest, and at most one host atom on a wrong site, so it leaves out clusters of vacancies. This is diffusion through the perfect lattice, while in a real film grain boundaries are often much faster.", "definitions": "The migration barrier is the highest saddle of the lowest path found on which the guest can travel without end, over the defect's lowest form. The pair has to travel as a whole, so the vacancy must also get round the guest, or leave it and come back. A binding energy is positive where the two attract. The activation energies are the highest saddle over the lone guest on its site, with and without the cost of making the vacancy, and hold at low temperature while few guests are paired. But where a vacancy costs less than the binding energy, most guests on these sites are paired in equilibrium, so the one with equilibrium vacancies counts from the pair, and equals the migration barrier. Clusters aren't allowed for. A guest that prefers another sort of site has to pay that difference too. A removed host atom goes to a reservoir at either of two limits. Each is where the host meets that pure element (face-centred cubic Ni; diamond-cubic Si) or, if that comes first, where the other element's vacancies cost nothing. Each method has its own limits, which are named as in r²SCAN. These are outer bounds, which ignore antisites, the host's other compounds and any that the guest would form. A relaxation volume is by how much the defect would swell the crystal at a fixed shape (which the bulk modulus also assumes), and directions are on the conventional cell's three axes.", "known_errors": "Against measurements, the main method's activation energies with equilibrium vacancies, taken at a pure element's chemical potential or midway between the two and not at these records' narrower limits, were 51% off on average (2.25 eV, and at worst 101% too high, for Mo in MoSi₂) for 10 cases in TiC, ZrC, NbC, NiAl, MoSi₂, TiSi₂, CoSi₂ and TiN, and 9 were too high. That misses our mark for the values. The other functionals erred alike. The cell's size and the search's limits explain a part. The rest, which wasn't tested, is probably that real samples are off stoichiometry, and diffuse by clusters of defects or along boundaries. So diffusion in a real film may be many decades faster. The barrier wasn't checked apart from the other terms. In tests, a final mesh 1.6 times as dense moved 9 barriers by 0.01 eV on average (0.4% of their size, and 0.03 eV at most), and 21 vacancies' formation energies by 0.03 eV on average (1.4% of their size, and 0.13 eV at most). Cells of twice the size moved 14 barriers by 0.09 eV on average (3.0% of their size, and 0.39 eV at most), and 12 vacancies' formation energies by 0.07 eV on average (2.3% of their size, and 0.29 eV at most). VASP in our DFT code's place moved 7 barriers by 0.01 eV on average (0.3% of their size, and 0.02 eV at most), and 4 vacancies' formation energies by 0.01 eV on average (0.3% of their size, and 0.02 eV at most). The search can miss a lower path or form. Of 53 routes that a test searched again, twice as hard and with other potentials, 4 ended with a saddle or a resting form over 0.1 eV lower, and 2 with one that much higher, by up to 23% of the barrier. Binding energies are less sure in proportion. The denser mesh moved 7 of them by 0.03 eV on average (9% of their size, and 0.06 eV at most), and the larger cells moved 10 by 0.04 eV (10%, and 0.14 eV at most).", "doubts": ["Some of these results are doubtful; see the notes after them."], "host": {"name": "NiSi", "structure": "MnP type", "space_group": "Pnma (62)", "r²SCAN lattice constants, Å": [5.113, 3.343, 5.57], "r²SCAN bulk modulus, GPa": 182, "supercell": "96 sites, at least 11.14 Å from their images", "formation energy, eV per atom": {"r²SCAN": -0.47, "PBEsol": -0.59, "RPBE": -0.46, "optB86b-vdW": -0.49}, "r²SCAN mean Bader charges, e": {"Ni": -0.53, "Si": 0.53}, "r²SCAN chemical potentials, in eV from the pure elements'": {"Ni-rich": {"Ni": 0.0, "Si": -0.95}, "Si-rich": {"Ni": -0.95, "Si": 0.0}}}, "values": {"migration barrier, eV": {"r²SCAN": 2.31, "PBEsol": 2.28, "RPBE": 2.09, "optB86b-vdW": 2.26}, "vacancy's formation energy, eV": {"against pure Ni": {"r²SCAN": 2.06, "PBEsol": 2.07, "RPBE": 1.89, "optB86b-vdW": 1.93}, "Ni-rich": {"r²SCAN": 2.06, "PBEsol": 2.07, "RPBE": 1.89, "optB86b-vdW": 1.93}, "Si-rich": {"r²SCAN": 1.11, "PBEsol": 0.89, "RPBE": 0.97, "optB86b-vdW": 0.95}}, "activation energy with equilibrium vacancies, eV": {"Ni-rich": {"r²SCAN": 2.59, "PBEsol": 2.53, "RPBE": 2.4, "optB86b-vdW": 2.51}, "Si-rich": {"r²SCAN": 2.31, "PBEsol": 2.28, "RPBE": 2.09, "optB86b-vdW": 2.26}}, "binding energy of the lowest pair, eV": {"r²SCAN": 1.78, "PBEsol": 1.81, "RPBE": 1.59, "optB86b-vdW": 1.68}, "activation energy at a fixed concentration of vacancies, eV": {"r²SCAN": 0.53, "PBEsol": 0.47, "RPBE": 0.51, "optB86b-vdW": 0.57}, "the path's highest hop that moves the guest": {"in which": "an atom of Si moves 2.24 Å, an atom of Ni moves 1.97 Å and the guest moves 1.37 Å", "its top over the lowest pair, eV": {"r²SCAN": 2.31, "PBEsol": 2.28, "RPBE": 2.09, "optB86b-vdW": 2.26}}, "directions": "That barrier is for travel along [0 1 0] or any equivalent. A vacancy that goes further than 4.8 Å from the guest wasn't tried, and might open more directions at that barrier.", "migration barrier within the (0 0 1) plane or any equivalent (an upper bound), eV": {"r²SCAN": 2.97, "PBEsol": 2.98, "RPBE": 2.58, "optB86b-vdW": 2.77}, "migration barrier in all three dimensions (an upper bound), eV": {"r²SCAN": 3.31, "PBEsol": 3.4, "RPBE": 3.01, "optB86b-vdW": 3.19}, "agreement": "r²SCAN, PBEsol, RPBE and optB86b-vdW put the migration barrier from 2.09 to 2.31 eV, a spread of 10% of r²SCAN's value."}, "rates": {"about": "Each is log₁₀ of a rate in s⁻¹, as ν exp(−E/kT) with that functional's energy. ν is 4 THz, the frequency in a sine-shaped well of the limiting hop's r²SCAN height, length and mass. That leaves out the entropy and the number of equivalent hops, which can add two or more decades, and an error of 0.1 eV is 0.75 decades at 400 °C.", "one pair's passages over the highest saddle": {"100 °C": {"r²SCAN": -18.6, "PBEsol": -18.2, "RPBE": -15.7, "optB86b-vdW": -17.9}, "400 °C": {"r²SCAN": -4.7, "PBEsol": -4.5, "RPBE": -3.1, "optB86b-vdW": -4.3}, "800 °C": {"r²SCAN": 1.7, "PBEsol": 1.9, "RPBE": 2.8, "optB86b-vdW": 2.0}}}, "the lowest form, in r²SCAN": {"form": "The guest lies off the sites, 0.84 Å from the nearest. Empty or shared sites: Si (0.8 Å from the guest), Ni (1.5 Å from the guest). An atom of Si (2.9 Å from the guest) stands on a site of Ni.", "guest's nearest atoms' distances, Å": {"Ni": [2.58, 2.62, 2.84, 2.9, 2.97, 3.22], "Si": [2.7, 2.74, 2.86, 2.92, 2.93, 2.96, 3.25, 3.25]}, "guest's Bader charge, e": 1.6, "guest's Bader volume, Å³": 13.3, "guest's moment, μB": 0.0, "relaxation volume, Å³": 13.0, "atoms around the guest (x y z from it, Å)": "Ni -0.58 -2.40 0.77; Ni 2.19 1.45 0.07; Si -1.51 1.37 -1.77; Si -2.26 -0.53 1.46; Ni -0.39 -0.44 -2.78; Si 1.14 1.29 2.28; Ni -0.43 -0.48 2.83; Si 0.41 2.83 -0.61; Si 2.05 -0.52 -2.02; Si -1.34 -2.17 -1.51; Ni 2.09 -2.12 0.01; Ni -3.01 1.15 0.04; Si 1.15 -2.12 2.18; Si 2.97 -0.39 1.28"}, "the highest saddle, in r²SCAN": {"on a hop in which": "an atom of Si moves 2.24 Å, an atom of Ni moves 1.97 Å and the guest moves 1.37 Å", "guest's nearest atoms' distances, Å": {"Si": [2.66, 2.72, 2.73, 2.87, 2.91, 3.07, 3.35, 3.4], "Ni": [3.0, 3.01, 3.03, 3.45, 3.45]}, "guest's Bader charge, e": 1.58, "guest's Bader volume, Å³": 14.5, "guest's moment, μB": 0.0, "relaxation volume, Å³": 17.9, "atoms around the guest (x y z from it, Å)": "Si -0.54 -1.92 1.76; Si -0.01 0.03 -2.72; Si -0.37 1.98 1.83; Si 2.25 -1.72 -0.49; Si 2.23 1.83 -0.42; Ni 1.81 1.42 1.92; Ni -1.31 -1.75 -2.08; Ni -1.31 1.82 -2.04; Si -2.07 0.07 2.26; Si -2.91 -1.60 -0.46; Si -2.92 1.67 -0.46; Ni 1.31 1.81 -2.62; Ni 1.30 -1.76 -2.66"}, "path": {"about": "Energies here are r²SCAN's with the quicker settings, over form A, which is the lowest with the final ones. These hops can be repeated without end, and each round advances the guest by 1.67 Å along [0 1 0] on average.", "forms": {"A": {"energy, eV": 0.0, "form": "The guest lies off the sites, 0.84 Å from the nearest. Empty or shared sites: Si (0.8 Å from the guest), Ni (1.5 Å from the guest). An atom of Si (2.9 Å from the guest) stands on a site of Ni."}, "B": {"energy, eV": 0.84, "form": "The guest lies off the sites, 0.89 Å from the nearest. Empty or shared sites: Si (0.9 Å from the guest), Ni (1.6 Å from the guest), Ni (1.9 Å from the guest). An atom of Si (2.9 Å from the guest) stands on a site of Ni. An atom of Ni (3.0 Å from the guest) lies off the sites, 2.13 Å from an atom of Si."}, "C": {"energy, eV": 0.53, "form": "The guest lies off the sites, 1.12 Å from the nearest. Empty or shared sites: Ni (1.1 Å from the guest), Si (1.5 Å from the guest), Ni (1.7 Å from the guest). An atom of Si (2.7 Å from the guest) lies off the sites, 2.21 Å from an atom of Ni."}, "D": {"energy, eV": 0.85, "form": "The guest lies off the sites, 0.94 Å from the nearest. Empty or shared sites: Si (0.9 Å from the guest), Ni (1.6 Å from the guest), Ni (1.8 Å from the guest). An atom of Si (2.8 Å from the guest) stands on a site of Ni. An atom of Ni (2.8 Å from the guest) lies off the sites, 2.14 Å from an atom of Si."}, "E": {"energy, eV": 0.7, "form": "The guest lies off the sites, 0.95 Å from the nearest. Empty or shared sites: Si (0.9 Å from the guest), Ni (1.4 Å from the guest). An atom of Si (2.6 Å from the guest) stands on a site of Ni."}, "F": {"energy, eV": 0.81, "form": "The guest lies off the sites, 1.04 Å from the nearest. Empty or shared sites: Ni (1.0 Å from the guest), Si (1.5 Å from the guest), Ni (1.9 Å from the guest). An atom of Si (2.7 Å from the guest) lies off the sites, 2.18 Å from an atom of Ni."}, "G": {"energy, eV": 1.0, "form": "The guest lies off the sites, 1.34 Å from the nearest. Empty sites: Ni (1.3 Å from the guest), Ni (1.3 Å from the guest)."}}, "hops": [{"from": "A", "to": "B", "in which": "an atom of Ni moves 2.28 Å", "top, eV": 2.06}, {"from": "B", "to": "C", "in which": "an atom of Si moves 2.24 Å, an atom of Ni moves 1.97 Å and the guest moves 1.37 Å", "top, eV": 2.28}, {"from": "C", "to": "B", "in which": "an atom of Si moves 2.24 Å, an atom of Ni moves 1.97 Å and the guest moves 1.37 Å", "top, eV": 2.28}, {"from": "B", "to": "A", "in which": "an atom of Ni moves 2.28 Å", "top, eV": 2.06}, {"from": "A", "to": "D", "in which": "an atom of Ni moves 2.1 Å", "top, eV": 1.64}, {"from": "D", "to": "E", "in which": "an atom of Ni moves 2.14 Å", "top, eV": 2.06}, {"from": "E", "to": "F", "in which": "an atom of Si moves 2.33 Å", "top, eV": 1.43}, {"from": "F", "to": "G", "in which": "an atom of Si moves 1.65 Å", "top, eV": 1.4}, {"from": "G", "to": "F", "in which": "an atom of Si moves 1.65 Å", "top, eV": 1.4}, {"from": "F", "to": "E", "in which": "an atom of Si moves 2.33 Å", "top, eV": 1.43}, {"from": "E", "to": "D", "in which": "an atom of Ni moves 2.14 Å", "top, eV": 2.06}, {"from": "D", "to": "A", "in which": "an atom of Ni moves 2.1 Å", "top, eV": 1.64}]}, "notes_on_the_results": {"doubts": ["The host's atoms are arranged otherwise in the lowest pair than round the lone vacancy. The other methods take r²SCAN's choice for each, which may itself make their binding energies differ."]}, "run_times": ["r²SCAN relaxation of the perfect supercell, in our DFT code (96 atoms): 26 s on 16 vCPUs (AMD EPYC).", "r²SCAN single points at the full cutoff, on the fine mesh with a search for lower electronic states, and on the coarse mesh, in our DFT code, 9 runs (95 to 96 atoms): 656 to 4,924 s each on 16 vCPUs (AMD EPYC, Intel Xeon).", "single points in PBEsol, RPBE, optB86b-vdW, in our DFT code, 4 runs (95 to 96 atoms): 66 to 657 s each on 8 vCPUs (AMD EPYC).", "relaxations of a reference crystal or molecule in each functional, in our DFT code, 8 runs (1 to 8 atoms): 6 to 66 s each on 8 vCPUs (AMD EPYC).", "a search for forms and paths with the learned potential PET-MAD-S 1.6, which only proposes structures (95 atoms): 1,052 s on 8 vCPUs (Intel Xeon).", "a stretch of the search for the lowest path, which is many r²SCAN relaxations and elastic bands, in our DFT code, 2 runs (95 atoms): 2,487 to 2,786 s each on 16 vCPUs (AMD EPYC, Intel Xeon).", "a search for single sites' forms with the learned potential PET-MAD-S 1.6, which only proposes structures, 2 runs (95 to 96 atoms): 101 to 270 s each on 4 vCPUs (AMD EPYC, Intel Xeon).", "r²SCAN relaxations of one site, in our DFT code, 2 runs (95 to 96 atoms): 75 to 79 s each on 8 vCPUs (AMD EPYC)."]}